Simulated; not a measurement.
{"formula": "CuBSe2", "space_group": "Pna2_1", "property": "point defect", "of": {"defect": "Si on B's site"}, "method": {"name": "r²SCAN supercell at one k-point, searched from several starting structures in PBEsol, corrected for its size, and set against HSE06's band edges", "program": "VASP 6.6.1, with our DFT code for the band edges and the permittivity, and pydefect 0.10.1 for the correction"}, "notes": ["Charges from +1 to −1 were calculated, in a supercell of 64 atoms whose images lie 11.3 Å apart. There, at one mean-value k-point, away from Γ, VASP relaxed twelve defect structures with PBEsol, and then, with r²SCAN, the best at each charge that the defect held. A relaxation stops, often at its first step in the second functional, once it is predicted to gain under 4 meV more in the first or 8 meV in the second, and that gain is counted. One that runs out of steps may have up to 50 meV left. The size correction (after Kumagai and Oba) uses a static permittivity of 9.3 to 9.8 by axis.", "The remaining notes are on the crystal's structure and ground state.", "r²SCAN puts Cu's and Ag's filled d levels too high, so such a compound's gap is typically 0.6 to 1.1 eV too narrow, and can close."], "caution": "Some of these results are doubtful; see the notes after them.", "structure": {"cell": {"a": 6.137, "b": 7.381, "c": 5.986}, "sites": [["Cu", "4a", 0.0876, 0.1257, 0], ["B", "4a", 0.0647, 0.6266, 0.0084], ["Se", "4a", 0.0577, 0.6044, 0.6558], ["Se", "4a", 0.1072, 0.144, 0.607]], "relaxed_in": "r²SCAN", "starting_structure": "a calculated one from the Alexandria database"}, "values": {"host_band_gap_eV": 2.6, "stable_charges": [1, -1], "transition_levels": [{"charges": "+1/-1", "above_valence_band_eV": 1.41, "below_conduction_band_eV": 1.19}], "formation_energy_with_fermi_level_at_valence_band_top_eV": {"+1": 0.58, "0": 2.3, "-1": 3.4}, "formation_energy_with_fermi_level_in_mid_gap_eV": 1.88, "growth_for_these_energies": {"favours_the_defect": "most", "chemical_potentials_from_elements_at_0_K_eV": {"Si": -1.46, "B": -0.37}, "in_equilibrium_with": ["the phases into which the crystal would decompose, in its place", "solid Cu₃BSe₄ from Alexandria", "solid Cu₃SiSe₄ from OQMD"]}, "capture_of_a_carrier": {"charge_before": 0, "captures": "electron", "zero_phonon_line_eV": 1.5, "relaxation_energy_eV": 1.2, "mean_phonon_energy_meV": 13, "huang_rhys_factor": 93.4, "classical_barrier_to_nonradiative_capture_eV": 0.02, "emission_peak_if_radiative_eV": null, "emission_width_at_300_K_eV": null}}, "ground_state": {"method": "r²SCAN", "program": "our DFT code", "energy_above_hull_meV_per_atom": 44, "magnetic_order": "none"}, "notes_on_the_results": {"notes": ["Aligned by the mean electrostatic potential, HSE06's valence-band top lies 0.55 eV below r²SCAN's, and its conduction-band bottom 0.19 eV above r²SCAN's, whose gap is 1.86 eV with the supercell's settings. Unless it is said below, a deep level stays put while those edges move, so its depth changes by that edge's shift.", "The level (+1/−1) takes more than one electron at once (negative U), and there the charge 0 lies 0.31 eV higher.", "At a charge of +1, it has 4 Se at 2.24 to 2.29 Å, where B had 4 Se at 2.06 to 2.12 Å. At a charge of −1, it has 1 Cu at 2.20 Å and 3 Se at 2.27 to 2.37 Å, where B had 4 Se at 2.06 to 2.12 Å (of which 1 Se is now 3.49 Å away), and lies 1.3 Å off the site, and one Se atom has moved 0.9 Å off its site.", "These energies put the crystal 44 meV per atom above its competing phases of other formulas, so it is taken as level with them, which narrows the chemical potentials' range or fixes them.", "At a charge of 0 the defect can capture an electron from the conduction-band bottom, which frees 1.50 eV. The atoms then move, by 11.8 amu^½ Å in mass-weighted distance, and give 1.20 eV to phonons, so the emission peaks at 0.30 eV. By the forces that set off that motion, the phonons' mean energy is 13 meV, and so the Huang–Rhys factor is 93. That makes the band 0.29 eV wide at half its height in the cold, and 0.59 eV at 300 K. The two states' parabolas cross 0.02 eV up, which is the classical barrier to capture without light. Any error in HSE06's gap passes into these energies. This capture is at the level (0/−1), 1.11 eV above the valence-band top and 1.50 eV below the conduction-band bottom. That isn't among the levels above, since the state at a charge of 0 misses being stable by 0.31 eV where it comes nearest. In that state, with one unpaired electron and 69% of the atoms' spin on one Si, two Se and one B, it has 4 Se at 2.30 to 2.39 Å, where B had 4 Se at 2.06 to 2.12 Å, and lies 0.3 Å off the site. Stiff modes rule the phonons' mean energy, so the Huang–Rhys factor is a lower bound. By these energies so much of what the capture frees goes to phonons that it would hardly give light, so its peak and width are only for information. In our tests in GaN, this method's emission peaks were 0.15 to 0.9 eV too low.", "Only the nearest neighbours are listed, so longer bonds may be left out. HSE06 often makes so wide a gap too narrow, by a few tenths of an eV or, in the widest, by over 2 eV, so levels may lie further from one edge or both than is given, and one just inside the true gap may be missed. The edges' error also passes into the formation energies of charged states, and of those with a shallow or localised carrier.", "Another form of this crystal is 2 meV per atom lower, so this one may be unstable to a distortion that this supercell can't hold."], "on_the_method": {"known_error": "Twenty donors' levels were 0.15 eV from measured ones on average, but the seven deeper than 0.1 eV were 0.4 off and the worst 1.4; formation energies were 0.5 eV off for Schottky and Frenkel pairs, nearly all in halides, and a like calculation of neutral oxygen vacancies was 0.8 eV off."}}, "run_times": {"this_property": ["Our DFT code, r²SCAN single point (16 atoms, 36 k-points): 13 s on 4 vCPUs (AMD EPYC).", "Our DFT code, HSE06 single point with band energies (16 atoms, 32 k-points, bands at 4 k-points): 2.3 min on 16 vCPUs (AMD EPYC).", "Our DFT code, r²SCAN single point with band energies (16 atoms, 64 k-points, bands at 4 k-points): 21 s on 4 vCPUs (AMD EPYC).", "Our DFT code, r²SCAN DFPT Γ-point phonons, permittivity and Born charges with their ground state (16 atoms, 72 k-points, further k-points of its own for the field's response): 2.1 min on 16 vCPUs (AMD EPYC).", "pydefect, finite-size charge corrections, 13 runs: 2 to 3 s each on 4 vCPUs (AMD EPYC), summing to 28 s.", "Its runs, timed or not, include those on the perfect crystal, and any on an element, but not those behind its hull of competing phases."]}}